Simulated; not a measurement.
{"formula": "Mo2Se3S", "space_group": "P3m1", "property": "orbital make-up of the electronic states", "method": {"name": "r²SCAN+rVV10, with Löwdin's projections of the states", "program": "our DFT code", "known_error": "In our tests on 61 crystals, our DFT code and VASP agreed within 0.05 eV on a centre and 1 point on a share nine times in ten, but another choice of orbitals often changes a share by 10 to 60% of itself, and typically moves a centre by 0.1 eV, or by 0.3 for an early metal's d and 0.7 for a metal's p."}, "notes": ["Our DFT code projects the states on free atoms' orbitals, made orthogonal by Löwdin's method, and our own script averages over energy, so counts and shares are approximate.", "A shell's centre is the mean energy of the middle 80% of its filled states, over all its element's atoms, and its marks are the means around their 10% and 90% points. Its count includes its share of the bonds, so a formally empty shell has one too.", "Energies are from the valence-band top, and states are counted down to −17 eV. A shell may have gaps between its marks, so its centre is a mean and needn't be a level. Weight in a distant band can pull a mark far out, and the centre too.", "The shares of the highest filled and the lowest empty state are means over any states that are degenerate with them. Those within 0.3 eV can differ, since a flatter band nearby can outweigh that state.", "The rest of the states lies in shells that aren't named, such as most elements' outer s, or in no orbital, as between the atoms. Most metals' empty p shells aren't projected on, so their neighbours' counts and shares take in part of that weight.", "These states are calculated without spin–orbit coupling, which would split Se 4p."], "caution": "The crystal's structure or ground state is in some doubt; see the notes after the results.", "values": {"filled_shells": {"Mo 4d": {"electrons_per_atom": 5.2, "centre_eV": -3.2, "lower_mark_eV": null, "upper_mark_eV": -1.0}, "Se 4p": {"electrons_per_atom": 4.2, "centre_eV": -3.6, "lower_mark_eV": -5.9, "upper_mark_eV": -1.5}, "S 3p": {"electrons_per_atom": 4.3, "centre_eV": -3.89, "lower_mark_eV": -6.0, "upper_mark_eV": -1.7}}, "shares_within_0.3_eV_of_the_valence_band_top_percent": {"Mo 4d": 56, "S 3p": 20, "Se 4p": 17, "the rest": 6}, "shares_within_0.3_eV_of_the_conduction_band_bottom_percent": {"Mo 4d": 68, "Se 4p": 19, "S 3p": 7, "the rest": 6}, "shares_of_the_highest_filled_state_percent": {"Mo 4d": 60, "Se 4p": 17, "S 3p": 17, "the rest": 6}, "shares_of_the_lowest_empty_state_percent": {"Mo 4d": 81, "Se 4p": 7, "S 3p": 5, "the rest": 7}}, "structure": {"cell": {"a": 3.271, "c": 12.923}, "sites": [["Mo", "1a", 0, 0, 0], ["Mo", "1b", "1/3", "2/3", 0.4902], ["Se", "1a", 0, 0, 0.361], ["Se", "1a", 0, 0, 0.6193], ["Se", "1b", "1/3", "2/3", 0.8699], ["S", "1b", "1/3", "2/3", 0.117]], "relaxed_in": "r²SCAN+rVV10", "starting_structure": "a calculated one from the Open Quantum Materials Database"}, "ground_state": {"method": "r²SCAN+rVV10", "program": "our DFT code", "energy_above_hull_meV_per_atom": 7, "magnetic_order": "none"}, "notes_on_the_results": {"notes": ["Part of Mo 4d lies far down, among the s bands, which pull its lower mark down to −7.9 eV, so that isn't given as a value.", "The remaining notes are on the crystal's structure and ground state.", "At its size, the gap in r²SCAN+rVV10 is typically 20 to 40% too narrow, by our tests, and can be under half the real one."]}, "run_times": {"this_property": ["Our DFT code, r²SCAN+rVV10 single point with density of states (6 atoms, 300 k-points, 2,000-point k-mesh for the density of states): 12 s on 16 vCPUs (AMD EPYC)."]}}